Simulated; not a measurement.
{"material": "P-3m1 TiTe₂(0001) on C2/m Hf₂Te(100)", "family": "joints between two conductors", "design": {"substrate": "Hf2Te", "film": "TiTe2", "fit": 1}, "method": "One abrupt interface between two stoichiometric slabs in vacuum, at 0 K, with the film strained to the substrate. Indices are on the axes of each space group's standard setting. Each crystal was relaxed beforehand in r²SCAN+rVV10 in VASP. The learned potential PET-MAD ranked its faces and endings, and with D3 chose the arrangement, and but for magnetic metals and some other magnets set the film's thinning and inner displacements and each slab's far face, which DFT holds as they are. r²SCAN+rVV10 in our DFT code (PAW, 480 eV, dipole correction) relaxed up to 6 Å on each side of the interface, and the same atoms of each slab alone, for up to three pairs of endings. The values are those of the pair with the highest work of separation less the cost of its two cuts, which is the potential's less what the bare slabs gain in DFT.", "check_against_measurements": {"summary": "The works were compared with published values for 30 pairs. The 6 pairs of solid elements, whose values rest on estimated surface energies, were 0.27 J/m² off (root mean square), but the 24 of a metal on a carbide, nitride or boride, mostly measured as liquid drops and then raised by 28% (the median by which the solid metals' calculated surface energies exceed their liquids' measured surface tensions), were 1.3 J/m² too high on average, and their differences hardly beat predicting none (1.15 against 1.26 J/m²). The work functions of 41 faces, nearly all of elements, were 0.31 eV off, and 0.11 eV too low on average. Works between other compounds, and the distance, are unchecked. About a fifth of the library was added after this comparison: most of its magnets, ordered alloys and semimetals, every crystal of over 24 atoms, and those with Pr, Nd or a noble gas.", "properties": {"work of separation": {"bar": "missed, with an error in a change of 1.18 J/m², against a bar of 0.45 and 1.44 for predicting no change", "least_change_taken_as_resolved": "1.45 J/m²"}, "contact potential": {"bar": "missed, with an error in a change of 0.41 eV, against a bar of 0.30 and 0.82 for predicting no change", "least_change_taken_as_resolved": "0.45 eV"}}}, "warnings": ["Nothing tests how far the two crystals would react in time, or whether this interface could be grown. Other faces, endings or oxygen contents can give very different values."], "substrate": {"formula": "Hf2Te", "space_group": "C2/m", "lattice_lengths_A": [15.157, 3.735, 10.036], "face": "(100)", "cells_in_the_ending": 1, "outer_planes_before_relaxing": "Hf₂Te, Te at 0.8 Å, Hf at 2.1 Å, Hf₂ at 2.5 Å", "on_the_relaxed_bare_face": "each element's outermost atom lies at a depth of 0.0 Å for Te and 0.3 Å for Hf", "bare_work_function_eV": 4.08}, "film": {"formula": "TiTe2", "space_group": "P-3m1", "lattice_lengths_A": [3.782, 3.782, 6.66], "face": "(0001)", "cells_in_the_ending": 1, "outer_planes_before_relaxing": "Te, Ti at 1.7 Å", "on_the_relaxed_bare_face": "each element's outermost atom lies at a depth of 0.0 Å for Te and 1.7 Å for Ti", "note": "The lattice lengths are the unstrained crystal's, and the bare levels the strained film's.", "bare_work_function_eV": 5.01}, "fit": "6 cells of TiTe₂(0001) on 2 of Hf₂Te(100), with [11-20] along [010], in 75.0 Å² and 84 atoms; the film is strained by +2.1% and −1.3% in the plane and −0.2% along its normal", "values": {"work_of_separation_J_per_m2": 0.98, "shortest_distance_across_A": 2.95, "contact_potential_eV": 0.92}, "standard_errors": {}, "definitions": {"work_of_separation_J_per_m2": "The energy to part the interface into two relaxed slabs, with the film still strained.", "shortest_distance_across_A": "The shortest distance between an atom of the substrate and one of the film.", "contact_potential_eV": "The film's work function less the substrate's, on the bare faces that join."}, "search": ["the learned potential PET-MAD, with D3's dispersion, relaxed 32 placings, and has a work of separation of 1.17 J/m² for this one", "Hf₂Te ends, before relaxing and in one cell of its face, in Hf₂Te, Te at 0.8 Å, Hf at 2.1 Å, Hf₂ at 2.5 Å", "TiTe₂ ends, before relaxing and in one cell of its face, in Te, Ti at 1.7 Å"], "other_endings": [], "bonding": "shortest distance across 2.95 Å (Te–Hf, the film's atom first); contacts within 1.17 times their covalent radii and 0.7 Å of both atoms' shortest: Te–Hf 9.3 per nm² at 2.95–3.18 Å", "structure": {"cell_A": [[3.735, 0.0, 0.0], [0.0, 20.071, 0.0], [0.0, 0.0, 38.4]], "symbols": "Te Hf Hf Te Hf Hf Hf Hf Te Hf Hf Te Te Hf Hf Te Hf Hf Hf Hf Te Hf Hf Te Te Hf Hf Te Hf Hf Hf Hf Te Hf Hf Te Te Hf Hf Te Hf Hf Hf Hf Te Hf Hf Te Te Ti Te Te Ti Te Te Ti Te Te Ti Te Te Ti Te Te Ti Te Te Ti Te Te Ti Te Te Ti Te Te Ti Te Te Ti Te Te Ti Te", "substrate_atoms": 48, "positions_from_the_learned_potential_A": [[1.87, 2.02, 6.57], [3.73, 4.26, 6.7], [1.87, 6.56, 6.94], [3.73, 8.78, 7.33], [3.73, 1.33, 8.67], [1.87, 3.9, 9.07], [3.73, 6.23, 9.21], [1.87, 8.8, 9.57], [1.87, 1.37, 10.91], [3.73, 3.51, 11.56], [1.87, 5.85, 11.59], [3.73, 8.12, 11.67], [0.0, 2.03, 14.17], [1.87, 4.29, 14.26], [0.0, 6.64, 14.28], [1.87, 8.8, 14.95], [1.87, 1.35, 16.26], [0.0, 3.86, 16.68], [1.87, 6.21, 16.69], [0.0, 8.81, 17.14], [0.0, 1.32, 18.49], [1.87, 3.44, 19.08], [0.0, 5.82, 19.14], [1.87, 8.02, 19.12], [1.87, 12.05, 6.57], [3.73, 14.3, 6.7], [1.87, 16.59, 6.94], [3.73, 18.82, 7.33], [3.73, 11.36, 8.67], [1.87, 13.94, 9.07], [3.73, 16.27, 9.21], [1.87, 18.83, 9.57], [1.87, 11.4, 10.91], [3.73, 13.54, 11.56], [1.87, 15.89, 11.59], [3.73, 18.15, 11.67], [0.0, 12.07, 14.17], [1.87, 14.33, 14.26], [0.0, 16.68, 14.28], [1.87, 18.84, 14.89], [1.87, 11.41, 16.29], [0.0, 13.9, 16.81], [1.87, 16.26, 16.76], [0.0, 18.86, 17.06], [0.0, 11.38, 18.51], [1.87, 13.47, 19.49], [0.0, 15.97, 19.28], [1.87, 18.19, 19.09], [0.01, 14.98, 31.83], [1.87, 13.85, 30.12], [1.88, 16.06, 28.43], [0.0, 14.96, 25.12], [1.87, 13.71, 23.56], [1.87, 15.76, 21.61], [1.87, 18.32, 31.83], [0.01, 17.2, 30.12], [0.01, 19.4, 28.43], [1.87, 18.16, 25.11], [0.0, 17.15, 23.36], [0.0, 19.42, 21.82], [0.01, 1.6, 31.83], [1.87, 0.47, 30.12], [1.88, 2.68, 28.43], [0.0, 1.46, 25.28], [1.87, 0.37, 23.56], [1.87, 2.67, 21.92], [1.87, 4.94, 31.83], [0.01, 3.82, 30.12], [0.01, 6.02, 28.43], [1.87, 4.84, 25.38], [0.0, 3.73, 23.71], [3.73, 6.02, 22.04], [0.01, 8.29, 31.83], [1.87, 7.16, 30.12], [1.88, 9.37, 28.43], [0.0, 8.24, 25.47], [1.87, 7.13, 23.79], [1.87, 9.32, 22.14], [1.87, 11.63, 31.83], [0.01, 10.51, 30.12], [0.01, 12.71, 28.43], [1.87, 11.66, 25.37], [3.73, 10.42, 23.78], [0.0, 12.52, 21.83]], "relaxed_positions_A": [[1.87, 2.02, 6.57], [3.73, 4.26, 6.7], [1.87, 6.56, 6.94], [3.73, 8.78, 7.33], [3.73, 1.33, 8.67], [1.87, 3.9, 9.07], [3.73, 6.23, 9.21], [1.87, 8.8, 9.57], [1.87, 1.37, 10.91], [3.73, 3.51, 11.56], [1.87, 5.85, 11.59], [3.73, 8.12, 11.67], [0.0, 2.03, 14.17], [1.87, 4.29, 14.26], [0.0, 6.64, 14.28], [1.87, 8.8, 14.94], [1.87, 1.32, 16.28], [0.0, 3.85, 16.73], [1.87, 6.18, 16.68], [0.0, 8.85, 17.15], [0.0, 1.24, 18.53], [1.87, 3.37, 19.07], [0.0, 5.79, 19.07], [1.87, 8.0, 19.13], [1.87, 12.05, 6.57], [3.73, 14.3, 6.7], [1.87, 16.59, 6.94], [3.73, 18.82, 7.33], [3.73, 11.36, 8.67], [1.87, 13.94, 9.07], [3.73, 16.27, 9.21], [1.87, 18.83, 9.57], [1.87, 11.4, 10.91], [3.73, 13.54, 11.56], [1.87, 15.89, 11.59], [3.73, 18.15, 11.67], [0.0, 12.07, 14.17], [1.87, 14.33, 14.26], [0.0, 16.68, 14.28], [1.87, 18.83, 14.86], [1.87, 11.38, 16.3], [0.0, 13.91, 16.84], [1.87, 16.23, 16.73], [0.0, 18.86, 17.04], [0.0, 11.35, 18.53], [1.87, 13.48, 19.47], [0.0, 15.97, 19.23], [1.87, 18.2, 19.08], [-0.0, 14.94, 31.93], [1.87, 13.81, 30.23], [1.87, 16.02, 28.53], [0.0, 14.9, 25.18], [1.87, 13.71, 23.57], [1.87, 15.71, 21.6], [1.87, 18.28, 31.93], [-0.0, 17.15, 30.23], [0.0, 19.36, 28.53], [1.87, 18.1, 25.12], [0.0, 17.03, 23.42], [0.0, 19.35, 21.9], [-0.0, 1.55, 31.93], [1.87, 0.43, 30.23], [1.87, 2.64, 28.53], [0.0, 1.44, 25.3], [1.87, 0.33, 23.61], [1.87, 2.65, 21.94], [1.87, 4.9, 31.93], [-0.0, 3.77, 30.23], [0.0, 5.98, 28.53], [1.87, 4.82, 25.38], [0.0, 3.72, 23.72], [3.74, 5.95, 22.02], [-0.0, 8.25, 31.93], [1.87, 7.12, 30.23], [1.87, 9.33, 28.53], [0.0, 8.21, 25.44], [1.87, 7.09, 23.78], [1.87, 9.29, 22.15], [1.87, 11.59, 31.93], [-0.0, 10.46, 30.23], [0.0, 12.67, 28.53], [1.87, 11.61, 25.39], [3.74, 10.45, 23.78], [0.0, 12.54, 21.86]], "largest_force_eV_per_A": 0.058}, "run_times": ["structure search with the learned potential PET-MAD and D3 (84 atoms): 151 s on 16 vCPUs (AMD EPYC).", "r²SCAN+rVV10 relaxation of a slab in our DFT code, 3 runs (36 to 84 atoms): 33 to 346 s each on 16 vCPUs (AMD EPYC).", "r²SCAN+rVV10 single point of a slab in our DFT code, 3 runs (36 to 84 atoms): 47 to 254 s each on 16 vCPUs (AMD EPYC, Intel Xeon)."]}